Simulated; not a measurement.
{"formula": "Sc2Au4Zn5", "space_group": "Fmmm", "property": "relaxed structure and formation energy", "method": {"name": "r²SCAN", "program": "our DFT code", "known_error": "On alloys and other crystals with few anions or none in our tests, it missed measured formation enthalpies by 0.05 eV per atom and volumes by 1.5% on average. Its competing phases and elements may have used any of our builds. Put on one zero, their energies agreed within 0.13 meV per atom in nine of ten, but about one magnetic run in fifty ended in another state."}, "notes": ["The values with spin–orbit coupling rest on a further run, with no atom moved. All the others leave it out. In our tests on six compounds, our DFT code and VASP differed by 0.01 eV per atom on average in the coupling's effect on the formation energy.", "The hull is built from a list of measured and predicted phases of these elements, in the same method. Most of those were relaxed by a learned potential and then loosely by DFT, which in a few left the potential's cell as it was.", "In our tests the cohesive energies of 22 transition metals missed by 0.4 eV per atom on average, and a compound carries its elements' errors in proportion.", "The states at the Fermi level are averaged over about 0.1 eV.", "A label such as Zn1 counts that element's sites, in the structure's order.", "The formation energy is relative to hcp Sc (ferromagnetic in r²SCAN, unlike the real metal; the moments lower that metal by about 40 meV per Sc atom), fcc Au and hcp Zn.", "Our list of phases has no other structure of this formula, so none was compared."], "structure": {"cell": {"a": 5.134, "b": 8.692, "c": 17.543}, "sites": [["Sc", "8i", 0, 0, 0.3866], ["Au", "16m", 0, 0.1632, 0.1298], ["Zn", "4a", 0, 0, 0], ["Zn", "8e", 0.25, 0.25, 0], ["Zn", "8f", 0.25, 0.25, 0.25]], "relaxed_in": "r²SCAN", "before_relaxation": {"source": "a guess, made by putting other elements into a known structure and scaling its cell", "space_group": "Fmmm", "cell": {"a": 5.345, "b": 9.092, "c": 16.301}, "sites": [["Sc", "8i", 0, 0, 0.3654], ["Au", "16m", 0, 0.1577, 0.1302], ["Zn", "4a", 0, 0, 0], ["Zn", "8e", 0.25, 0.25, 0], ["Zn", "8f", 0.25, 0.25, 0.25]]}}, "values": {"formation_energy_eV_per_atom": -0.454, "energy_above_hull_meV_per_atom": 49, "cohesive_energy_eV_per_atom": 3.1, "band_gap_eV": 0.0, "states_at_fermi_level_per_eV_per_atom": 0.29, "unenhanced_sommerfeld_coefficient_mJ_per_K2_per_mol_of_atoms": 0.69, "density_g_per_cm3": 10.22, "volume_Å3_per_atom": 17.79, "magnetic_order": "none", "formation_energy_with_spin_orbit_eV_per_atom": -0.475, "band_gap_with_spin_orbit_eV": 0.0, "states_at_fermi_level_with_spin_orbit_per_eV_per_atom": 0.28, "dimensions_of_bonding": 3, "is_polar": false, "nearest_neighbours_Å": {"Zn–Zn": 2.52, "Au–Zn": 2.58, "Sc–Au": 2.94}, "neighbours": {"Sc": "6 Au (2 at 2.94 and 4 at 2.95 Å) and 10 Zn (4 at 3.21, 2 at 3.25 and 4 at 3.48 Å)", "Au": "5 Zn (2 at 2.58, 1 at 2.68 and 2 at 2.72 Å), 3 Au (1 at 2.84 and 2 at 2.98 Å) and 3 Sc (1 at 2.94 and 2 at 2.95 Å)", "Zn1": "4 Zn at 2.52 Å, 4 Au at 2.68 Å and 4 Sc at 3.25 Å [icosahedron]", "Zn2": "4 Zn (2 at 2.52 and 2 at 2.57 Å), 4 Au at 2.72 Å and 4 Sc at 3.21 Å [icosahedron]", "Zn3": "2 Zn at 2.57 Å, 4 Au at 2.58 Å and 4 Sc at 3.48 Å"}, "shortest_distances_of_other_pairs_Å": {"Sc–Sc": 3.98}, "lowest_mixture_of_other_formulas": [{"formula": "ScAu2", "space_group": "I4/mmm", "share_of_atoms": 0.451, "formation_energy_eV_per_atom": -0.874, "structure_is_from": "the Materials Project"}, {"formula": "Sc2Zn17", "space_group": "R-3m", "share_of_atoms": 0.298, "formation_energy_eV_per_atom": -0.212, "structure_is_by_analogy": true}, {"formula": "AuZn3", "space_group": "Pm-3n", "share_of_atoms": 0.251, "formation_energy_eV_per_atom": -0.18, "structure_is_from": "the Materials Project"}], "energy_above_that_mixture_meV_per_atom": 49}, "notes_on_the_results": {"notes": ["DFT reaches this structure both by itself and after a learned potential has taken the relaxation's first steps. No distortion of lower symmetry was looked for, except any that an order of spins or orbitals brings, so the crystal may be unstable against one.", "No lower state came from starting with parallel or opposed spins.", "It has no gap, as the valence and conduction bands overlap, by at least 0.51 eV.", "With spin–orbit coupling it has no gap, as the valence and conduction bands overlap by at least 0.44 eV. Without it there is none, as they overlap by at least 0.51 eV. The two overlaps come from different k-points, so a change in them needn't all be the coupling's."]}, "run_times": {"relaxation_and_ground_state": ["The learned potential PET-MAD, first guess at the structure, which DFT may not use (11 atoms): 14 s on 4 vCPUs (AMD EPYC).", "Our DFT code, r²SCAN single point, 10 runs (11 atoms): from 12 s (189 k-points, light settings) to 36 s (189 k-points, spin-polarised, light settings) on 4 vCPUs, summing to 3.3 min.", "Our DFT code, r²SCAN single point, 4 runs (22 atoms, spin-polarised, light settings): from 15 s to 26 s (both of those: 80 k-points) on 16 vCPUs (AMD EPYC), summing to 78 s.", "Our DFT code, r²SCAN relaxation (11 atoms, 240 k-points, 6 steps): 14 s on 16 vCPUs (AMD EPYC).", "Our DFT code, r²SCAN relaxation, 2 runs (11 atoms): 14 s (96 k-points, 3 steps) and 15 s (75 k-points, 5 steps) on 4 vCPUs (AMD EPYC).", "Our DFT code, r²SCAN single point with band energies, 2 runs (11 atoms, 256 k-points): 15 s (bands at 192 k-points) and 21 s (bands at 623 k-points) on 16 vCPUs (AMD EPYC).", "Our DFT code, r²SCAN single point with band energies, 2 runs (11 atoms, 256 k-points): 21 s (bands at 8 k-points) and 26 s (bands at 48 k-points) on 4 vCPUs.", "Our DFT code, r²SCAN single point with density of states (11 atoms, 96 k-points, 768-point k-mesh for the density of states): 11 s on 16 vCPUs (AMD EPYC).", "Our DFT code, r²SCAN+SOC single point with density of states (11 atoms, 96 k-points, 768-point k-mesh for the density of states): 35 s on 16 vCPUs (AMD EPYC).", "Our DFT code, r²SCAN+SOC single point with band energies (11 atoms, 96 k-points, bands at 13 k-points): 13 s on 16 vCPUs (AMD EPYC).", "Together these used 69 vCPU-minutes."]}}